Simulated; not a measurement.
{"material": "amorphous SiO₂/largely crystalline HfO₂ with an oxide layer of 50% Ge and 50% Pm", "family": "dipole layers between amorphous silica and largely crystalline hafnia", "design": {"dopant": "Pm", "codopant": "Ge", "share": 50}, "added_cations_1e14_per_cm2": {"Ge": 3.63, "Pm": 3.63}, "method": "Learned potentials made this structure. NEP89 quenched the two films, and PET-MAD relaxed them, and then, with every mass set to 25 u, melted the middle of the stack at 5000 K, held it at 3200 K for 4.5 ps, cooled it to 1400 K in 9 ps and then to 100 K, and relaxed it. r²SCAN in our DFT code at 500 eV (PAW, Γ point, dipole correction) then relaxed it for up to 12 steps, towards 0.12 eV/Å. Atoms tagged 0 stayed where the potentials put them, and those tagged 2 moved as one body. The undoped stacks' and crystalline oxides' values were calculated beforehand in our DFT code, with the same PAW files. A threshold shift is the vacuum step of a blank, which is the same stack with a layer of HfO₂, less this stack's. The learned potential is poor for open 4f shells, so it melted La in place of Pm, and only the DFT relaxation tells the two apart. There Pm is trivalent, with its 4f electrons held in the core, so their levels are left out of the gap.", "check_against_measurements": "This method missed its check: for six elements, differences between mean shifts were 0.32 V off, where 0.25 was allowed and predicting no change gives 0.44. That supports a large change's direction, and not its size. The other quantities are unchecked. No measured shift was compared for Ge. No measured shift was compared for Pm.", "limits": "There is no silicon channel, gate metal or fixed charge, and the layer was put at the interface by hand. The potentials have no explicit long-range electrostatics. PET-MAD's energies favour large dipoles more than r²SCAN's do, so it probably exaggerates differences between layers. The slab's free faces can set its gap. The melt's height is fixed by an assumed volume for each oxide, which the added thickness mostly repeats.", "note": "This is one small glass. Its step scatters from glass to glass by 0.6 to 1.2 V, depending on the layer, so only the mean of many is a prediction. A state's shares are as our DFT code divides it among the atoms, and another division would give other shares.", "caution": "Some of these results are doubtful; see the notes after them.", "zero_of_the_shifts": "The blank only adds HfO₂ to HfO₂, which should shift nothing, yet its vacuum step lies 0.26 ± 0.05 V from that of the stack with no layer, for an unknown cause. So the zero of these shifts is unsure by about that much, and those from the blank were mostly more negative than the measured ones. This layer's mean shift is negative from the blank and positive from the stack with no layer, so the calculation doesn't show which way it moves a threshold.", "threshold_shift_of_all_cells_V": {"mean": -0.233, "standard_error": 0.072, "cells": 126, "mean_from_the_stack_with_no_layer": 0.036}, "r2SCAN": {"vacuum_step_hafnia_less_silica_eV": -0.567, "slab_gap_eV": 4.322, "highest_filled_state_shares": {"Si": 0.0, "O": 0.95, "Hf": 0.05, "Ge": 0.0, "Pm": 0.0}, "lowest_empty_state_shares": {"Si": 0.15, "O": 0.65, "Hf": 0.04, "Ge": 0.14, "Pm": 0.03}, "threshold_shift_V": -1.525, "largest_force_left_eV_per_angstrom": 0.114, "dopants": {"Ge": {"effective_coordination_number": 3.94, "oxygen_bond_angstrom": 1.759, "share_of_its_oxygens_on_Si": 0.56, "share_of_its_oxygens_on_Hf": 0.25}, "Pm": {"effective_coordination_number": 5.47, "oxygen_bond_angstrom": 2.38, "share_of_its_oxygens_on_Si": 0.36, "share_of_its_oxygens_on_Hf": 0.55}}, "Si_O_Si_bridges": 41, "oxygens_on_one_Si": 14, "O_O_bonds": 0}, "structure_from_the_learned_potentials": {"cell_angstrom": [10.5, 10.5, 29.0], "elements": "Si O Si Si Si O O O O Si O O Si O O O O O Si O O Si O O Si Si O Si O Si O O O O Si O O Si O Si O O O Si Si O Si Si Si O Si O O O Si O O O O O O O O Si O O O O O Si O O O Hf Hf Hf Hf Hf Hf O Hf O Hf O O O O O Hf Hf O O O O Hf O O O Hf O O O O O Hf O O O O Hf Hf Hf Hf O O O O O O O O Hf O Hf O O O Hf O O O O Hf O O O O Hf O Hf O O Hf O O Ge O O O Ge Ge O O O Ge Pm Pm O O O O O Pm Pm O O", "tags": "1111011000111011111000110010011000100100011110010011110001100100001101111212212111112121222112222111121212112122121122111121122111221122222212221111111111111111111111", "positions_angstrom": [[0.095, 7.952, 11.268], [8.023, 0.743, 12.108], [6.352, 7.626, 12.046], [2.489, 7.694, 9.396], [8.864, 7.868, 6.301], [10.379, 1.81, 11.805], [4.575, 4.042, 12.573], [5.533, 2.681, 6.639], [7.373, 4.471, 5.999], [2.384, 2.802, 8.854], [10.197, 9.583, 11.526], [9.318, 3.837, 10.222], [5.752, 4.642, 11.598], [10.433, 10.126, 8.53], [4.994, 10.462, 10.712], [8.938, 1.026, 9.834], [9.644, 7.585, 10.013], [3.416, 1.806, 9.642], [8.148, 7.399, 9.439], [9.747, 3.645, 5.35], [7.304, 3.575, 8.443], [9.928, 2.061, 5.73], [2.869, 9.926, 12.299], [1.581, 7.44, 10.752], [4.35, 5.27, 8.759], [6.373, 3.944, 7.149], [3.201, 9.07, 9.815], [0.784, 9.171, 7.517], [3.167, 4.187, 8.639], [4.553, 2.697, 13.511], [0.676, 4.233, 12.132], [6.188, 0.344, 5.62], [8.029, 0.079, 7.465], [1.421, 7.861, 8.203], [0.107, 3.253, 10.992], [2.064, 2.247, 7.391], [4.922, 0.519, 7.973], [8.825, 0.592, 16.306], [10.311, 8.581, 6.38], [8.949, 4.845, 6.132], [3.718, 6.763, 8.838], [9.847, 4.707, 14.413], [10.394, 7.049, 12.627], [8.519, 4.49, 8.989], [4.836, 1.04, 9.511], [1.906, 10.106, 6.834], [2.13, 1.106, 6.258], [9.436, 0.529, 11.317], [5.07, 1.144, 6.472], [5.334, 5.141, 7.49], [3.948, 9.36, 11.226], [4.82, 8.148, 11.831], [6.122, 1.914, 9.966], [7.793, 5.833, 9.497], [7.746, 10.481, 5.86], [3.649, 1.097, 5.674], [9.071, 6.394, 5.626], [5.128, 4.908, 10.133], [7.03, 3.623, 11.689], [9.815, 1.931, 7.359], [0.899, 1.515, 5.259], [4.426, 10.252, 14.383], [9.45, 4.824, 7.688], [9.256, 0.728, 8.298], [8.181, 7.773, 7.786], [7.981, 8.925, 5.42], [5.664, 1.658, 12.944], [7.497, 10.482, 15.718], [8.751, 1.072, 5.142], [3.129, 0.267, 13.67], [7.186, 8.052, 10.641], [1.121, 2.959, 9.793], [7.026, 8.81, 18.197], [6.994, 9.228, 23.428], [5.325, 7.681, 18.48], [8.744, 6.644, 22.329], [5.241, 1.393, 22.327], [3.491, 5.084, 19.669], [5.241, 6.642, 22.331], [6.875, 8.067, 13.543], [7.018, 5.017, 19.779], [10.105, 0.057, 15.441], [8.599, 2.308, 18.553], [5.431, 7.985, 16.236], [1.74, 0.023, 23.798], [5.253, 3.937, 20.098], [10.496, 5.236, 21.85], [1.697, 6.374, 19.95], [10.493, 9.231, 23.429], [1.741, 6.643, 22.334], [10.489, 10.485, 21.845], [1.762, 1.147, 20.065], [3.549, 6.366, 18.014], [3.49, 10.48, 21.843], [10.493, 3.979, 23.431], [6.993, 2.506, 22.039], [1.74, 2.829, 23.855], [5.195, 6.452, 20.154], [8.699, 7.539, 18.426], [0.008, 8.464, 18.272], [8.697, 6.389, 20.18], [8.744, 8.08, 23.856], [1.293, 0.392, 17.636], [5.241, 0.021, 23.8], [7.097, 10.164, 19.758], [10.493, 7.761, 22.039], [6.996, 3.611, 18.114], [6.917, 6.256, 18.201], [8.74, 0.022, 23.804], [3.517, 10.328, 19.722], [8.743, 1.393, 22.329], [3.493, 9.229, 23.427], [0.015, 10.163, 19.553], [1.742, 8.083, 23.858], [5.169, 1.199, 20.276], [8.803, 9.05, 19.979], [6.994, 10.479, 21.843], [3.491, 7.755, 22.042], [1.999, 5.386, 14.249], [5.296, 9.164, 19.971], [3.67, 8.948, 18.14], [5.289, 2.49, 18.726], [10.492, 2.513, 22.036], [1.976, 2.402, 18.209], [1.862, 3.872, 19.714], [6.993, 7.756, 22.04], [8.739, 5.271, 23.801], [1.959, 7.803, 18.35], [8.767, 1.116, 20.204], [6.754, 1.095, 18.282], [5.242, 2.829, 23.853], [3.488, 5.228, 21.848], [10.467, 4.809, 19.66], [3.802, 1.172, 18.118], [6.99, 5.23, 21.845], [3.491, 2.506, 22.04], [5.24, 5.27, 23.803], [3.491, 3.977, 23.431], [8.744, 2.83, 23.857], [1.739, 1.395, 22.325], [8.682, 3.823, 20.006], [5.242, 8.08, 23.854], [6.992, 3.977, 23.429], [1.742, 5.272, 23.81], [1.829, 3.076, 16.287], [0.506, 5.548, 13.381], [3.76, 3.73, 18.022], [6.314, 6.028, 12.154], [8.277, 7.276, 16.104], [1.136, 9.951, 16.14], [6.734, 7.345, 15.212], [9.843, 5.751, 17.981], [1.883, 0.266, 14.72], [8.878, 2.262, 16.286], [6.757, 1.878, 11.612], [0.626, 2.559, 14.598], [5.382, 10.364, 16.333], [10.479, 3.01, 18.427], [9.196, 0.337, 17.899], [6.249, 5.636, 15.195], [3.101, 1.9, 13.308], [4.708, 3.053, 15.064], [8.261, 4.877, 16.185], [3.731, 4.987, 15.789], [1.712, 8.346, 16.315], [1.816, 9.116, 19.893]]}, "structure_after_r2SCAN": {"cell_angstrom": [10.5, 10.5, 29.0], "elements": "Si O Si Si Si O O O O Si O O Si O O O O O Si O O Si O O Si Si O Si O Si O O O O Si O O Si O Si O O O Si Si O Si Si Si O Si O O O Si O O O O O O O O Si O O O O O Si O O O Hf Hf Hf Hf Hf Hf O Hf O Hf O O O O O Hf Hf O O O O Hf O O O Hf O O O O O Hf O O O O Hf Hf Hf Hf O O O O O O O O Hf O Hf O O O Hf O O O O Hf O O O O Hf O Hf O O Hf O O Ge O O O Ge Ge O O O Ge Pm Pm O O O O O Pm Pm O O", "tags": "1111011000111011111000110010011000100100011110010011110001100100001101111212212111112121222112222111121212112122121122111121122111221122222212221111111111111111111111", "positions_angstrom": [[0.061, 8.141, 11.187], [7.999, 0.897, 12.089], [6.169, 7.8, 11.756], [2.508, 7.735, 9.359], [8.864, 7.868, 6.301], [10.332, 1.964, 11.807], [4.611, 4.282, 12.632], [5.533, 2.681, 6.639], [7.373, 4.471, 5.999], [2.384, 2.802, 8.854], [10.177, 9.749, 11.47], [9.315, 3.911, 10.209], [5.771, 4.785, 11.586], [10.433, 10.126, 8.53], [4.979, 10.492, 10.696], [8.939, 1.112, 9.807], [9.576, 7.739, 9.976], [3.415, 1.814, 9.631], [8.105, 7.453, 9.392], [9.747, 3.645, 5.35], [7.304, 3.575, 8.443], [9.928, 2.061, 5.73], [2.61, 10.124, 11.902], [1.564, 7.611, 10.718], [4.35, 5.27, 8.759], [6.373, 3.944, 7.149], [3.202, 9.162, 9.574], [0.784, 9.171, 7.517], [3.167, 4.187, 8.639], [4.445, 2.819, 13.382], [0.63, 4.371, 12.114], [6.188, 0.344, 5.62], [8.029, 0.079, 7.465], [1.421, 7.861, 8.203], [0.119, 3.372, 10.964], [2.064, 2.247, 7.391], [4.922, 0.519, 7.973], [8.364, 0.96, 15.668], [10.311, 8.581, 6.38], [8.949, 4.845, 6.132], [3.718, 6.763, 8.838], [9.705, 5.028, 14.205], [10.256, 7.267, 12.513], [8.499, 4.527, 8.981], [4.845, 1.072, 9.5], [1.906, 10.106, 6.834], [2.13, 1.106, 6.258], [9.406, 0.67, 11.309], [5.07, 1.144, 6.472], [5.334, 5.141, 7.49], [3.807, 9.455, 11.049], [4.571, 8.135, 11.594], [6.112, 1.969, 9.95], [7.799, 5.878, 9.497], [7.746, 10.481, 5.86], [3.649, 1.097, 5.674], [9.071, 6.394, 5.626], [5.124, 4.905, 10.118], [7.03, 3.746, 11.686], [9.815, 1.931, 7.359], [0.899, 1.515, 5.259], [3.951, 10.48, 14.052], [9.45, 4.824, 7.688], [9.256, 0.728, 8.298], [8.181, 7.773, 7.786], [7.981, 8.925, 5.42], [5.616, 1.811, 12.896], [7.055, 10.809, 15.118], [8.751, 1.072, 5.142], [2.785, 0.582, 13.214], [7.006, 8.187, 10.37], [1.119, 3.0, 9.784], [6.676, 9.298, 17.565], [6.629, 9.758, 22.727], [4.971, 8.158, 17.84], [8.379, 7.174, 21.628], [4.877, 1.923, 21.625], [3.128, 5.564, 18.998], [4.877, 7.172, 21.629], [6.672, 8.458, 13.143], [6.678, 5.494, 19.108], [9.654, 0.432, 14.799], [8.262, 2.786, 17.869], [5.094, 8.456, 15.695], [1.376, 0.553, 23.096], [4.918, 4.425, 19.378], [10.132, 5.766, 21.148], [1.345, 6.866, 19.251], [10.128, 9.761, 22.727], [1.377, 7.173, 21.632], [10.124, 11.015, 21.143], [1.384, 1.635, 19.362], [3.22, 6.816, 17.316], [3.126, 11.01, 21.141], [10.128, 4.509, 22.729], [6.629, 3.036, 21.337], [1.375, 3.359, 23.153], [4.817, 6.937, 19.484], [8.36, 8.048, 17.778], [-0.336, 8.957, 17.605], [8.352, 6.877, 19.504], [8.379, 8.61, 23.154], [0.883, 0.886, 16.924], [4.877, 0.551, 23.098], [6.765, 10.669, 19.08], [10.129, 8.291, 21.337], [6.691, 4.11, 17.407], [6.571, 6.742, 17.561], [8.376, 0.552, 23.102], [3.163, 10.816, 19.043], [8.379, 1.923, 21.627], [3.128, 9.759, 22.726], [-0.323, 10.641, 18.89], [1.378, 8.613, 23.156], [4.814, 1.727, 19.568], [8.462, 9.55, 19.333], [6.63, 11.009, 21.142], [3.127, 8.285, 21.34], [1.977, 5.995, 13.945], [4.936, 9.681, 19.287], [3.322, 9.433, 17.451], [4.944, 2.981, 17.998], [10.127, 3.043, 21.334], [1.625, 2.88, 17.517], [1.486, 4.358, 19.027], [6.629, 8.286, 21.338], [8.375, 5.801, 23.099], [1.621, 8.272, 17.646], [8.402, 1.625, 19.515], [6.395, 1.582, 17.581], [4.878, 3.359, 23.152], [3.124, 5.758, 21.146], [10.115, 5.296, 18.988], [3.447, 1.633, 17.441], [6.625, 5.76, 21.144], [3.127, 3.036, 21.338], [4.876, 5.8, 23.101], [3.126, 4.507, 22.729], [8.379, 3.36, 23.155], [1.375, 1.925, 21.624], [8.342, 4.299, 19.323], [4.878, 8.61, 23.152], [6.628, 4.507, 22.727], [1.378, 5.802, 23.108], [1.572, 3.481, 15.605], [0.439, 5.827, 13.257], [3.383, 4.206, 17.385], [6.341, 6.218, 11.976], [7.993, 7.723, 15.584], [0.708, 10.362, 15.488], [6.418, 7.787, 14.779], [9.49, 6.229, 17.324], [1.417, 0.711, 14.075], [8.472, 2.635, 15.58], [6.727, 2.005, 11.596], [0.038, 2.801, 14.261], [5.004, 10.812, 15.876], [10.11, 3.515, 17.658], [8.793, 0.776, 17.252], [5.94, 6.058, 14.785], [3.041, 2.164, 12.826], [4.495, 3.071, 14.966], [7.974, 5.371, 15.7], [3.585, 5.269, 15.282], [1.307, 8.772, 15.639], [1.475, 9.6, 19.188]]}, "notes_on_the_results": {"known_limit": "Where our DFT code holds a lanthanide's 4f shell in the core, it uses pslibrary's PAW files with an added f projector. That projector was set by agreement with VASP, so a repeat in VASP isn't wholly independent. "}, "run_times": ["melt and quench of 2 cells with the learned potential PET-MAD, 64 runs (166 atoms): 2,229 to 7,440 s each on 4 vCPUs (AMD EPYC, Intel Xeon).", "r²SCAN relaxation in our DFT code, 127 runs (166 atoms): 146 to 2,264 s each on 16 vCPUs (AMD EPYC, Intel Xeon).", "HSE06 single point in our DFT code, 4 runs (166 atoms): 524 to 1,050 s each on 16 vCPUs (AMD EPYC, Intel Xeon)."]}